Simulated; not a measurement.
{"formula": "Nb4C3", "space_group": "R3m", "property": "Bader charges", "method": {"name": "r²SCAN, with Bader's analysis of the density", "program": "our DFT code", "known_error": "In our tests on over 100 crystals, our DFT code's and VASP's mean charges of an element differed by 0.01 e in the median, and by about 0.3 e at most, in perchlorates, where our DFT code's match a calculation with all the electrons."}, "notes": ["Sites are numbered by element in the order of the structure's list, and are given only where an element's atoms differ by 0.05 e or more.", "A Bader charge is not an oxidation state: in a salt it's usually smaller, and in an alloy it also counts how the atoms share the space.", "Our own script averages the atoms' charges, and gives any maximum of the density on a bond between two like atoms of a non-metal or metalloid to those atoms.", "Electrons between the atoms, as in an electride, count as an atom's unless the density has a maximum there."], "caution": "The crystal's structure or ground state is in some doubt; see the notes after the results.", "structure": {"cell": {"a": 3.14, "c": 30.751}, "sites": [["Nb", "3a", 0, 0, 0], ["Nb", "3a", 0, 0, 0.1646], ["Nb", "3a", 0, 0, 0.416], ["Nb", "3a", 0, 0, 0.5853], ["C", "3a", 0, 0, 0.2939], ["C", "3a", 0, 0, 0.7867], ["C", "3a", 0, 0, 0.8756]], "relaxed_in": "r²SCAN", "starting_structure": "a calculated one from the Materials Project"}, "values": {"mean_charges_e": {"Nb": 1.37, "C": -1.83}, "charges_of_unlike_sites_e": {"Nb1": 0.9, "Nb2": 1.67, "Nb3": 1.05, "Nb4": 1.86, "C1": -1.87, "C2": -1.83, "C3": -1.78}, "mean_basin_volumes_Å3": {"Nb": 13.3, "C": 11.4}}, "ground_state": {"method": "r²SCAN", "program": "our DFT code", "energy_above_hull_meV_per_atom": 84, "magnetic_order": "none"}, "notes_on_the_results": {"notes": ["The remaining notes are on the crystal's structure and ground state.", "Another structure of this formula, one from the Materials Project in space group R-3m, lies 32 meV per atom below the crystal."]}, "run_times": {"this_property": ["Our DFT code, r²SCAN single point with Bader charges (7 atoms, 1,024 k-points): 18 s on 4 vCPUs (AMD EPYC)."]}}